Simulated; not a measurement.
{"formula": "InCrI6", "space_group": "C2", "property": "electric field gradients and quadrupole couplings", "method": {"name": "r²SCAN+U+rVV10 (U = 1 eV on Cr)", "program": "dft", "known_error": "In our tests on 74 crystals, none a known magnet or with a U, 83 quadrupole couplings lay typically 10% from the measured ones, but small ones can be far off, and in four salts with nearly degenerate d orbitals Fe's Mössbauer splittings were mostly 1.6 to 3 times too large."}, "notes": ["The gradients are for atoms at rest. Vzz is the tensor's principal value of largest size. A coupling is the size of eQVzz/h, for the isotope's tabulated quadrupole moment Q (Stone, IAEA, INDC(NDS)-0833, 2021). A site's number counts its element's sites in the structure's order.", "Spin–orbit coupling is left out, which can move the gradients at and beside In and I. In our tests it moved some heavy elements' by next to nothing, and Bi's in Bi₂Se₃ by over half.", "The gradients are those of the magnetic state, whose order, uneven filling of the orbitals or slight distortion can give a site a gradient or an asymmetry that the structure's symmetry forbids. Where it makes a site's atoms differ, the largest is given. An NQR line leaves out the hyperfine field of that order, which would split it.", "The remaining notes are on the crystal's structure and ground state.", "In our tests on five chlorides and bromides, the gap in r²SCAN with a U was up to 1.5 eV too narrow.", "With spin–orbit coupling a gap in r²SCAN+U+rVV10 is usually too narrow, so it needn't be nearer the real one than the gap without.", "r²SCAN+U+rVV10 can choose the wrong magnetic order, or give one to a crystal that really has none."], "caution": "The crystal's structure or ground state is in some doubt; see the notes after the results.", "values": {"sites": {"In": {"Vzz_1e21_V_per_m2": 0.6, "asymmetry": 0.59, "isotope": "115In", "quadrupole_coupling_size_MHz": 11.3, "highest_NQR_line_MHz": 1.83}, "Cr": {"Vzz_1e21_V_per_m2": -0.31, "asymmetry": 0.29, "isotope": "53Cr", "quadrupole_coupling_size_MHz": 1.13, "highest_NQR_line_MHz": 0.573}, "I1": {"Vzz_1e21_V_per_m2": -42.8, "asymmetry": 0.37, "Vzz_axis": "at 90° to its shortest bond (to Cr)", "isotope": "127I", "quadrupole_coupling_size_MHz": 712, "highest_NQR_line_MHz": 208}, "I2": {"Vzz_1e21_V_per_m2": -43.4, "asymmetry": 0.39, "Vzz_axis": "at 90° to its shortest bond (to Cr)", "isotope": "127I", "quadrupole_coupling_size_MHz": 723, "highest_NQR_line_MHz": 211}, "I3": {"Vzz_1e21_V_per_m2": -42.9, "asymmetry": 0.39, "Vzz_axis": "at 90° to its shortest bond (to Cr)", "isotope": "127I", "quadrupole_coupling_size_MHz": 714, "highest_NQR_line_MHz": 208}}}, "structure": {"cell": {"a": 7.109, "b": 12.294, "c": 7.148, "beta": 108.78}, "sites": [["In", "2a", 0, 0, 0], ["Cr", "2a", 0, 0.6666, 0], ["I", "4c", 0.2286, 0.8247, 0.2435], ["I", "4c", 0.2362, 0.6642, 0.7617], ["I", "4c", 0.2383, 0.5116, 0.2412]], "relaxed_in": "r²SCAN+U+rVV10 (U = 1 eV on Cr)", "starting_structure": "a calculated one from the Open Quantum Materials Database"}, "ground_state": {"method": "r²SCAN+U+rVV10", "program": "dft", "energy_above_hull_meV_per_atom": 7, "magnetic_order": "antiferromagnetic", "kind_of_order_is_decided_in_this_method": false}, "notes_on_the_results": {"notes": ["By Löwdin's projections, I1's p orbital along the axis of Vzz holds 1.93 electrons, and the two across it 1.65 each on average; I2's p orbital along the axis of Vzz holds 1.93 electrons, and the two across it 1.64 each on average; I3's p orbital along the axis of Vzz holds 1.93 electrons, and the two across it 1.65 each on average. These counts move charge from anions to cations, so they compare only between sites with like neighbours, and to about 0.03 electron. In our tests such counts followed large changes of a gradient, but not always those of about 10%.", "The remaining notes are on the crystal's structure and ground state.", "The magnetic order is undecided, since the lowest states are too close to rank with confidence. The spins lie 7.1 Å or more apart and hardly couple, so they would be paramagnetic at all but the lowest temperatures.", "The gap depends on the order: in r²SCAN+U+rVV10 and on the same k-points, another state, with a net moment of 3.0 μB per formula unit, has a gap that is 0.16 eV narrower."]}, "run_times": {"this_property": ["r²SCAN+U+rVV10 single point with electric field gradients (16 atoms, 96 k-points, spin-polarised): 2.2 min on 16 vCPUs (Intel Xeon).", "r²SCAN+U+rVV10 single point (16 atoms, 96 k-points, spin-polarised): 65 s on 16 vCPUs (AMD EPYC).", "Together these used 53 vCPU-minutes."]}}